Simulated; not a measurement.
{"formula": "RbBr", "space_group": "Fm-3m", "property": "the optical frequencies, with the atoms that move in each", "method": {"name": "lattice dynamics at Γ, starting from the crystal as relaxed in vdW-DF-cx", "program": "VASP 6.6.1", "run_in": "vdW-DF-cx", "as_run": ["VASP calculated the vibrations at Γ from displacements in vdW-DF-cx, for the relaxed crystal."], "in_general": "The harmonic frequencies at the zone centre of the primitive cell are calculated in the ground state's own method and magnetic order, for a metal or an insulator. They leave out the longitudinal shift, anharmonicity and the rest of the zone, so they can't show that a crystal is stable. Against 15 or more crystals' measurements, r²SCAN's and HSE06's highest frequency was typically 2 or 3% off, more if soft. Our DFT code gives the force constants, or VASP the forces on displaced atoms, from which our own scripts take them. The scripts impose the crystal's symmetry and the acoustic sum rule, and find the modes."}, "notes": ["VASP calculated the vibrations at Γ from displacements in vdW-DF-cx, for the relaxed crystal."], "structure": {"cell": {"a": 6.892}, "sites": [["Rb", "4a", 0, 0, 0], ["Br", "4b", 0.5, 0.5, 0.5]], "relaxed_in": "vdW-DF-cx", "starting_structure": "a measured one from the Crystallography Open Database"}, "values": {"lowest_optical_vibration_at_Γ_in_cm⁻¹": 87, "highest_vibration_at_Γ_without_the_longitudinal_shift_in_cm⁻¹": 87}, "notes_on_the_results": {"notes": ["Optical vibrations at Γ in cm⁻¹: 87 (×3). Its kinetic energy is 52% Br and 48% Rb. In a polar crystal these are the transverse frequencies.", "Each element's frequency in cm⁻¹, if one of its atoms moved in every primitive cell, all in step, with the other atoms held, as a root mean square over sites and directions: Rb 61 and Br 63. The root mean square of all the frequencies at Γ, with the three acoustic ones as zero, is 62 cm⁻¹."]}, "run_times": {"this_calculation": ["VASP, vdW-DF-cx forces in one displaced cell for Γ phonons, 2 runs (2 atoms, 5×5×5 k-mesh): 28 to 38 s each on 16 vCPUs."]}}